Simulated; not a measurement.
{"material": "amorphous SiO₂/largely crystalline HfO₂ with an oxide layer of 75% Y and 25% Sc", "family": "dipole layers between amorphous silica and largely crystalline hafnia", "design": {"dopant": "Y", "codopant": "Sc", "share": 25}, "added_cations_1e14_per_cm2": {"Sc": 1.81, "Y": 5.44}, "method": "Learned potentials made this structure. NEP89 quenched the two films, and PET-MAD relaxed them, and then, with every mass set to 25 u, melted the middle of the stack at 5000 K, held it at 3200 K for 4.5 ps, cooled it to 1400 K in 9 ps and then to 100 K, and relaxed it. r²SCAN at 500 eV (PAW, Γ point, dipole correction) then relaxed it for up to 12 steps, towards 0.12 eV/Å. Atoms tagged 0 stayed where the potentials put them, and those tagged 2 moved as one body. The undoped stacks' and crystalline oxides' values were calculated beforehand in the DFT code, with the same PAW files. A threshold shift is the vacuum step of a blank, which is the same stack with a layer of HfO₂, less this stack's.", "check_against_measurements": "This method missed its check: for six elements, differences between mean shifts were 0.32 V off, where 0.25 was allowed and predicting no change gives 0.44. That supports a large change's direction, and not its size. The other quantities are unchecked. Measured with Sc alone, in other stacks: −0.05 V for a whole film of its oxide, with fixed charge taken out (Adachi et al., ECS Transactions 11(4), 157, 2007). Measured with Y alone, in other stacks: −0.14 V for 0.1 nm of its oxide, and −0.22 V for 0.7 nm (Zheng et al., IEEE Transactions on Electron Devices, 2022).", "limits": "There is no silicon channel, gate metal or fixed charge, and the layer was put at the interface by hand. The potentials have no explicit long-range electrostatics. PET-MAD's energies favour large dipoles more than r²SCAN's do, so it probably exaggerates differences between layers. The slab's free faces can set its gap. The melt's height is fixed by an assumed volume for each oxide, which the added thickness mostly repeats.", "note": "This is one small glass. Its step scatters from glass to glass by 0.6 to 1.2 V, depending on the layer, so only the mean of many is a prediction. A state's shares are as the DFT code divides it among the atoms, and another division would give other shares.", "zero_of_the_shifts": "The blank only adds HfO₂ to HfO₂, which should shift nothing, yet its vacuum step lies 0.26 ± 0.05 V from that of the stack with no layer, for an unknown cause. So the zero of these shifts is unsure by about that much, and those from the blank were mostly more negative than the measured ones.", "threshold_shift_of_all_cells_V": {"mean": -0.371, "standard_error": 0.071, "cells": 128, "mean_from_the_stack_with_no_layer": -0.106}, "r2SCAN": {"vacuum_step_hafnia_less_silica_eV": -2.14, "slab_gap_eV": 4.033, "highest_filled_state_shares": {"Si": 0.03, "O": 0.95, "Hf": 0.0, "Y": 0.02, "Sc": 0.0}, "lowest_empty_state_shares": {"Si": 0.0, "O": 0.39, "Hf": 0.6, "Y": 0.0, "Sc": 0.0}, "threshold_shift_V": 0.357, "largest_force_left_eV_per_angstrom": 0.118, "dopants": {"Sc": {"effective_coordination_number": 5.07, "oxygen_bond_angstrom": 2.079, "share_of_its_oxygens_on_Si": 0.27, "share_of_its_oxygens_on_Hf": 0.91}, "Y": {"effective_coordination_number": 5.25, "oxygen_bond_angstrom": 2.239, "share_of_its_oxygens_on_Si": 0.5, "share_of_its_oxygens_on_Hf": 0.5}}, "Si_O_Si_bridges": 42, "oxygens_on_one_Si": 12, "O_O_bonds": 0}, "structure_from_the_learned_potentials": {"cell_angstrom": [10.5, 10.5, 29.0], "elements": "Si Si Si O O Si O Si O O O O O Si O Si O Si O O O Si O O Si O O O O O Si Si Si O Si Si O Si O O O O Si O Si O O O O O Si Si O O O Si Si O O O Si O O Si O O O O O O O O O O Hf O Hf Hf Hf O O Hf O O O O O O Hf Hf O Hf Hf O O Hf Hf O O Hf Hf Hf O O O Hf O Hf O Hf Hf O O O O O Hf O O Hf O O O O O O O O O O Hf O O O O O Hf O O Hf O O O Hf Y Y O Sc Y O O Y O Y O O O O O O O Sc O Y", "tags": "01111111100001010101110111110010001100111110011111000000000100001001011121112222112112211221212212122121211122121112112211112121121122212122222111111111111111111111", "positions_angstrom": [[6.223, 4.49, 6.446], [5.873, 4.194, 9.519], [8.378, 2.8, 10.639], [2.465, 2.536, 11.708], [9.062, 6.734, 12.738], [1.716, 5.612, 10.266], [1.196, 4.834, 8.986], [10.49, 7.148, 12.08], [0.364, 5.934, 11.109], [4.187, 0.811, 5.796], [7.568, 8.087, 5.898], [6.368, 3.982, 7.974], [7.666, 4.291, 5.698], [3.431, 7.797, 10.834], [9.73, 7.758, 7.379], [6.442, 9.829, 12.381], [4.166, 2.169, 7.99], [7.936, 1.144, 14.463], [9.373, 4.705, 7.633], [7.445, 0.644, 15.955], [6.948, 8.364, 12.932], [2.572, 7.269, 13.714], [4.89, 8.663, 6.251], [2.773, 8.544, 14.709], [7.473, 6.981, 12.325], [5.482, 5.756, 9.571], [7.394, 7.074, 10.708], [6.858, 9.895, 10.786], [3.679, 10.112, 8.089], [10.27, 10.38, 7.106], [7.373, 0.036, 9.374], [9.988, 9.17, 8.12], [6.169, 7.696, 6.706], [6.127, 0.39, 8.271], [6.108, 7.208, 9.739], [3.631, 3.649, 11.545], [9.416, 6.224, 5.349], [9.2, 7.764, 5.844], [9.734, 3.408, 9.979], [2.726, 4.971, 11.315], [1.008, 7.2, 13.331], [0.83, 0.459, 10.966], [1.008, 9.493, 10.372], [8.571, 9.499, 8.797], [10.389, 3.931, 8.645], [4.925, 8.091, 10.403], [8.084, 1.431, 9.829], [8.831, 2.767, 12.192], [10.491, 8.499, 11.205], [9.507, 3.41, 17.858], [9.216, 4.729, 6.003], [3.746, 9.859, 6.469], [6.428, 7.874, 8.33], [5.076, 3.48, 5.841], [2.205, 9.547, 5.929], [0.645, 10.102, 5.773], [0.906, 2.618, 6.104], [0.977, 9.071, 8.74], [0.717, 1.18, 5.301], [4.584, 3.523, 10.214], [3.995, 2.358, 6.37], [5.842, 6.102, 6.408], [2.51, 2.918, 5.978], [4.596, 0.791, 8.752], [4.515, 0.88, 10.301], [0.59, 2.769, 7.724], [10.373, 3.712, 5.427], [2.561, 9.17, 10.854], [10.183, 8.895, 5.078], [6.824, 5.677, 12.99], [7.16, 3.835, 10.438], [2.551, 6.924, 9.806], [9.781, 4.601, 22.1], [6.499, 8.635, 18.502], [8.146, 4.6, 18.554], [3.351, 6.09, 17.88], [1.032, 0.466, 22.393], [6.281, 8.375, 23.49], [2.777, 3.128, 23.492], [6.281, 9.849, 22.101], [9.539, 1.112, 14.443], [9.81, 2.113, 19.673], [6.281, 1.876, 21.907], [8.13, 3.336, 20.116], [4.61, 5.785, 20.194], [4.529, 1.832, 23.865], [1.031, 1.837, 23.865], [4.255, 3.14, 19.296], [6.422, 1.982, 19.815], [9.781, 3.13, 23.492], [2.782, 9.851, 22.106], [9.912, 7.173, 19.635], [6.278, 3.127, 23.492], [7.255, 2.692, 14.688], [1.031, 7.085, 23.866], [9.784, 8.379, 23.494], [4.64, 9.921, 18.63], [2.781, 1.879, 21.907], [4.732, 0.719, 20.317], [4.531, 0.465, 22.392], [4.529, 5.713, 22.385], [7.442, 7.015, 16.625], [6.284, 7.125, 21.903], [1.329, 0.536, 16.442], [8.027, 1.832, 23.863], [2.732, 6.85, 19.729], [3.179, 6.1, 14.654], [2.677, 1.968, 19.844], [8.032, 7.082, 23.859], [1.03, 5.718, 22.389], [6.121, 7.181, 19.837], [1.027, 4.279, 23.919], [5.573, 6.978, 15.806], [9.639, 0.882, 18.037], [4.503, 3.761, 12.876], [4.53, 4.273, 23.913], [2.888, 0.021, 15.387], [1.337, 7.966, 18.888], [9.787, 1.881, 21.908], [2.782, 8.377, 23.492], [4.281, 8.305, 19.8], [2.896, 0.48, 18.578], [0.046, 3.518, 14.412], [6.561, 3.3, 18.09], [8.029, 4.274, 23.914], [8.008, 6.154, 20.248], [9.783, 9.851, 22.105], [7.916, 5.379, 15.674], [0.898, 0.654, 20.285], [6.28, 4.598, 22.1], [4.76, 4.626, 18.104], [7.952, 0.763, 20.184], [4.532, 7.08, 23.859], [2.78, 7.128, 21.905], [9.792, 7.131, 21.906], [1.031, 5.905, 20.296], [8.03, 5.713, 22.388], [3.784, 9.203, 16.965], [2.778, 4.601, 22.104], [8.031, 0.463, 22.392], [4.533, 9.522, 23.917], [8.03, 9.523, 23.918], [1.033, 9.527, 23.922], [6.013, 2.091, 16.367], [5.184, 5.086, 14.348], [3.263, 0.516, 11.908], [9.38, 8.951, 19.123], [8.038, 9.985, 17.842], [10.402, 2.188, 16.183], [2.046, 0.765, 13.783], [4.424, 1.205, 15.762], [0.852, 10.005, 18.38], [7.35, 0.418, 13.172], [8.66, 4.417, 13.866], [9.106, 6.337, 17.997], [6.116, 0.795, 18.103], [4.906, 3.934, 16.249], [6.392, 5.898, 18.217], [8.391, 8.67, 16.442], [4.926, 10.037, 12.816], [1.115, 3.018, 19.387], [3.738, 7.362, 16.246], [3.478, 7.318, 12.378], [0.453, 1.976, 12.722]]}, "structure_after_r2SCAN": {"cell_angstrom": [10.5, 10.5, 29.0], "elements": "Si Si Si O O Si O Si O O O O O Si O Si O Si O O O Si O O Si O O O O O Si Si Si O Si Si O Si O O O O Si O Si O O O O O Si Si O O O Si Si O O O Si O O Si O O O O O O O O O O Hf O Hf Hf Hf O O Hf O O O O O O Hf Hf O Hf Hf O O Hf Hf O O Hf Hf Hf O O O Hf O Hf O Hf Hf O O O O O Hf O O Hf O O O O O O O O O O Hf O O O O O Hf O O Hf O O O Hf Y Y O Sc Y O O Y O Y O O O O O O O Sc O Y", "tags": "01111111100001010101110111110010001100111110011111000000000100001001011121112222112112211221212212122121211122121112112211112121121122212122222111111111111111111111", "positions_angstrom": [[6.223, 4.49, 6.446], [5.848, 4.196, 9.505], [8.357, 2.788, 10.635], [2.446, 2.501, 11.615], [9.077, 6.767, 12.754], [1.699, 5.608, 10.26], [1.207, 4.812, 8.985], [10.491, 7.164, 12.065], [0.321, 5.986, 11.033], [4.187, 0.811, 5.796], [7.568, 8.087, 5.898], [6.368, 3.982, 7.974], [7.666, 4.291, 5.698], [3.455, 7.772, 10.811], [9.73, 7.758, 7.379], [6.466, 9.809, 12.376], [4.166, 2.169, 7.99], [8.085, 1.049, 14.41], [9.373, 4.705, 7.633], [7.582, 0.527, 15.881], [6.888, 8.312, 12.922], [2.61, 7.196, 13.667], [4.89, 8.663, 6.251], [2.841, 8.477, 14.641], [7.484, 6.952, 12.33], [5.49, 5.764, 9.586], [7.411, 7.041, 10.713], [6.854, 9.861, 10.777], [3.679, 10.112, 8.089], [10.27, 10.38, 7.106], [7.367, 0.026, 9.371], [9.988, 9.17, 8.12], [6.169, 7.696, 6.706], [6.127, 0.39, 8.271], [6.126, 7.21, 9.741], [3.582, 3.636, 11.482], [9.416, 6.224, 5.349], [9.2, 7.764, 5.844], [9.699, 3.425, 9.969], [2.63, 4.95, 11.374], [1.049, 7.139, 13.286], [0.864, 0.458, 10.933], [1.021, 9.487, 10.362], [8.571, 9.499, 8.797], [10.389, 3.931, 8.645], [4.943, 8.105, 10.392], [8.088, 1.409, 9.843], [8.847, 2.751, 12.179], [10.496, 8.536, 11.231], [9.7, 3.31, 17.72], [9.216, 4.729, 6.003], [3.746, 9.859, 6.469], [6.428, 7.874, 8.33], [5.076, 3.48, 5.841], [2.205, 9.547, 5.929], [0.645, 10.102, 5.773], [0.906, 2.618, 6.104], [0.977, 9.071, 8.74], [0.717, 1.18, 5.301], [4.499, 3.575, 10.134], [3.995, 2.358, 6.37], [5.842, 6.102, 6.408], [2.51, 2.918, 5.978], [4.596, 0.791, 8.752], [4.571, 0.917, 10.301], [0.59, 2.769, 7.724], [10.373, 3.712, 5.427], [2.565, 9.134, 10.86], [10.183, 8.895, 5.078], [6.887, 5.629, 13.019], [7.096, 3.778, 10.456], [2.589, 6.879, 9.792], [9.97, 4.511, 21.988], [6.696, 8.512, 18.372], [8.342, 4.513, 18.378], [3.523, 5.988, 17.783], [1.221, 0.376, 22.281], [6.47, 8.284, 23.378], [2.966, 3.038, 23.38], [6.47, 9.758, 21.989], [9.686, 1.027, 14.395], [9.996, 2.012, 19.54], [6.47, 1.786, 21.795], [8.33, 3.244, 19.968], [4.797, 5.684, 20.093], [4.718, 1.741, 23.753], [1.22, 1.746, 23.753], [4.429, 3.031, 19.198], [6.62, 1.887, 19.707], [9.97, 3.04, 23.38], [2.971, 9.761, 21.995], [10.097, 7.077, 19.524], [6.467, 3.037, 23.38], [7.396, 2.589, 14.64], [1.22, 6.994, 23.754], [9.973, 8.289, 23.382], [4.831, 9.818, 18.517], [2.97, 1.788, 21.795], [4.93, 0.611, 20.211], [4.72, 0.374, 22.28], [4.718, 5.623, 22.274], [7.537, 6.941, 16.541], [6.473, 7.035, 21.791], [1.543, 0.436, 16.375], [8.216, 1.742, 23.752], [2.916, 6.759, 19.616], [3.207, 6.02, 14.605], [2.862, 1.849, 19.73], [8.221, 6.991, 23.747], [1.219, 5.628, 22.278], [6.31, 7.078, 19.731], [1.216, 4.188, 23.807], [5.678, 6.858, 15.7], [9.818, 0.79, 17.909], [4.496, 3.685, 12.791], [4.718, 4.182, 23.801], [3.063, -0.048, 15.264], [1.532, 7.862, 18.76], [9.976, 1.79, 21.797], [2.971, 8.287, 23.38], [4.477, 8.2, 19.682], [3.081, 0.34, 18.509], [0.131, 3.472, 14.334], [6.721, 3.217, 17.991], [8.218, 4.184, 23.803], [8.195, 6.057, 20.139], [9.972, 9.761, 21.994], [8.049, 5.213, 15.764], [1.073, 0.561, 20.18], [6.469, 4.508, 21.988], [4.928, 4.531, 18.02], [8.142, 0.664, 20.079], [4.721, 6.989, 23.747], [2.969, 7.038, 21.793], [9.98, 7.04, 21.794], [1.223, 5.81, 20.19], [8.219, 5.623, 22.276], [3.984, 9.123, 16.848], [2.967, 4.51, 21.992], [8.22, 0.373, 22.28], [4.722, 9.431, 23.805], [8.218, 9.433, 23.806], [1.222, 9.436, 23.81], [6.17, 2.006, 16.294], [5.18, 4.982, 14.264], [3.297, 0.507, 11.864], [9.579, 8.856, 19.021], [8.225, 9.886, 17.713], [10.65, 2.114, 16.084], [2.139, 0.787, 13.752], [4.574, 1.144, 15.707], [1.032, 9.9, 18.269], [7.485, 0.332, 13.121], [8.725, 4.348, 13.873], [9.289, 6.27, 17.899], [6.303, 0.699, 18.011], [5.031, 3.84, 16.171], [6.55, 5.811, 18.125], [8.546, 8.559, 16.318], [4.97, 10.092, 12.858], [1.309, 2.885, 19.206], [3.849, 7.282, 16.169], [3.534, 7.266, 12.345], [0.493, 1.957, 12.652]]}, "run_times": ["melt and quench of 2 cells with the learned potential PET-MAD, 64 runs (164 atoms): 2,374 to 6,176 s each on 4 vCPUs (AMD EPYC, Intel Xeon).", "r²SCAN relaxation, 128 runs (164 atoms): 116 to 1,543 s each on 16 vCPUs (AMD EPYC, Intel Xeon).", "HSE06 single point, 4 runs (164 atoms): 417 to 856 s each on 16 vCPUs (AMD EPYC, Intel Xeon)."]}